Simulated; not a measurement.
{"formula": "ScMoF6", "space_group": "Fm-3m", "property": "surface energy and band edges", "of": {"face": "(1 0 0)", "termination": "half a plane of F, with ScMoF4 at 2.06 Å and 2 F at 4.09 Å beneath it as cut"}, "method": {"name": "r²SCAN+U (U = 2.7 eV on Mo) on a slab, with HSE06 for the band edges that are marked so", "program": "dft", "known_error": "Magnets with a gap are untested, and on ten faces of other crystals ionisation energies were on average 0.8 eV too low in r²SCAN and 0.4 eV off in HSE06, and up to 1.7 and 1.1 too low. No slab in those tests had a U."}, "notes": ["Those differ slightly, which adds to the error of any difference between the runs, and can by itself fail a check.", "The slab was started in the crystal's magnetic order, and no other was tried at the face.", "The band edges are the crystal's own, and leave out the face's states in the gap.", "The moments are sizes, for each element's outermost atoms, however deep those lie. Each is within a sphere whose radius is about 0.4 of its atom's shortest bond, so a change in that bond at the face changes the value by that alone.", "The cut leaves half of one plane on each side, and a face that ends in a whole plane can have very different values.", "The cut breaks 6.0 Sc–F (2.01 Å) bonds per nm², for the two new faces together.", "With a U, the d or f electrons at a face may have several states, and no other was sought.", "The slab is bare and stoichiometric. A learned potential (PET-OMat) chose its cut and starting positions, from which r²SCAN+U relaxed it, with its middle held. A reconstruction may have been missed.", "The remaining notes are on the crystal's structure and ground state.", "The gap in r²SCAN+U may be too narrow, but a U on Mo or W can also open a gap in a crystal that is really a metal.", "r²SCAN+U can choose the wrong magnetic order, or give one to a crystal that really has none."], "structure": {"cell": {"a": 8.139}, "sites": [["Sc", "4a", 0, 0, 0], ["Mo", "4b", 0.5, 0.5, 0.5], ["F", "24e", 0.2471, 0, 0]], "relaxed_in": "r²SCAN+U (U = 2.7 eV on Mo)", "starting_structure": "a calculated one, made by putting other elements into a structure from the Materials Project or the Crystallography Open Database and relaxing it with the learned potential PET-OMat", "slab": {"atoms": 48, "thickness_A": 24.4, "surface_cell": {"a": 5.75, "b": 5.75, "gamma": 90.0}}}, "values": {"surface_energy_J_per_m2": 0.72, "ionisation_energy_eV": 8.14, "electron_affinity_eV": 4.0, "ionisation_energy_hse06_eV": 7.87, "electron_affinity_hse06_eV": 3.86, "gap_at_face_eV": 3.29, "filled_surface_states_above_valence_top_eV": 0.86, "tensile_surface_stress_averaged_over_directions_N_per_m": 0.5, "outer_atoms_move_out_from_slab_middle_A": {"F": -0.01}, "moment_within_spheres_of_topmost_atoms_μB": {"Mo": 1.52}, "their_moment_within_spheres_in_the_crystal_μB": {"Mo": 1.75}}, "ground_state": {"method": "r²SCAN+U", "program": "dft", "energy_above_hull_meV_per_atom": 6, "magnetic_order": "antiferromagnetic"}, "run_times": {"this_property": ["The learned potential PET-OMat, first guess at the structure, which DFT may not use (16 atoms): 12 s on 4 vCPUs (AMD EPYC).", "The learned potential PET-OMat, screening and relaxations of candidate slabs, 3 runs (at most 96 atoms): from 90 s (1 face) to 7.7 min (8 faces) on 16 vCPUs (AMD EPYC), summing to 12 min.", "r²SCAN+U relaxation in a fixed cell, 5 runs (spin-polarised, cell with vacuum): from 23 s (32 atoms, 9 k-points, 5 steps) to 47 s (48 atoms, 6 k-points, 6 steps) on 16 vCPUs (AMD EPYC), summing to 3.2 min.", "r²SCAN+U single point, 6 runs (spin-polarised, cell with vacuum): from 16 s (32 atoms, 16 k-points) to 51 s (48 atoms, 12 k-points) on 16 vCPUs (AMD EPYC), summing to 2.8 min.", "r²SCAN+U single point, 4 runs (spin-polarised): from 9 s (16 atoms, 48 k-points) to 34 s (32 atoms, 9 k-points, cell with vacuum) on 4 vCPUs (AMD EPYC), summing to 71 s.", "r²SCAN+U single point with band energies, 2 runs (48 atoms, spin-polarised, cell with vacuum): 40 s (16 k-points, bands at 17 k-points) and 66 s (12 k-points, bands at 22 k-points) on 16 vCPUs (AMD EPYC).", "r²SCAN+U single point with band energies (16 atoms, 32 k-points, bands at 1 k-point, spin-polarised): 11 s on 4 vCPUs (Intel Xeon).", "HSE06 single point (16 atoms, 32 k-points, spin-polarised): 15 s on 16 vCPUs (AMD EPYC).", "PBEsol+U single point (16 atoms, 8 k-points, spin-polarised): 6 s on 4 vCPUs (AMD EPYC).", "HSE06 single point (16 atoms, 32 k-points, spin-polarised): 73 s on 16 vCPUs (AMD EPYC).", "HSE06 single point, 2 runs (32 atoms, spin-polarised, cell with vacuum): 56 s (9 k-points) and 82 s (6 k-points) on 16 vCPUs (AMD EPYC).", "Together these used 6.4 vCPU-hours.", "These runs were for 3 cuts of its faces together."]}}